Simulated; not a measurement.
{"formula": "BeSnAs2", "space_group": "I-42d", "property": "surface energy and band edges", "of": {"face": "(0 0 1)", "termination": "half a plane of As, with BeSn at 1.41 Å beneath it as cut"}, "method": {"name": "r²SCAN on a slab, with HSE06 for the band edges that are marked so", "program": "dft", "known_error": "In our tests on ten faces, ionisation energies were on average 0.4 eV off in HSE06 and 0.8 in r²SCAN, and up to 1.1 and 1.7 too low (MgO), and seven faces' affinities 0.3 and 0.4 eV off on average, and up to 0.9 and 1.2; the surface energy is untested."}, "notes": ["The band edges are the crystal's own, and leave out the face's states in the gap.", "The cut leaves half of one plane on each side, and a face that ends in a whole plane can have very different values.", "The cut breaks 6.3 Be–As (2.28 Å) and 6.3 Sn–As (2.62 Å) bonds per nm², for the two new faces together.", "The slab is bare and stoichiometric. A learned potential (PET-OMat) chose its cut and starting positions, from which r²SCAN relaxed it, with its middle held. A reconstruction may have been missed.", "The remaining notes are on the crystal's structure and ground state.", "With spin–orbit coupling a gap in r²SCAN is usually too narrow, so it needn't be nearer the real one than the gap without."], "values": {"surface_energy_J_per_m2": 0.93, "ionisation_energy_eV": 5.21, "electron_affinity_eV": 4.23, "ionisation_energy_hse06_eV": 5.38, "electron_affinity_hse06_eV": 4.05, "gap_at_face_eV": 0.52, "empty_surface_states_below_conduction_bottom_eV": 0.47, "tensile_surface_stress_averaged_over_directions_N_per_m": 0.9, "outer_atoms_move_out_from_slab_middle_A": {"As": 0.02}}, "structure": {"cell": {"a": 5.613, "c": 11.295}, "sites": [["Be", "4a", 0, 0, 0], ["Sn", "4b", 0, 0, 0.5], ["As", "8d", 0.1974, 0.25, 0.125]], "relaxed_in": "r²SCAN", "starting_structure": "a calculated one from the Materials Project", "slab": {"atoms": 64, "thickness_A": 22.6, "surface_cell": {"a": 5.61, "b": 11.23, "gamma": 90.0}}}, "ground_state": {"method": "r²SCAN", "program": "dft", "energy_above_hull_meV_per_atom": 0, "magnetic_order": "none"}, "notes_on_the_results": {"notes": ["Relaxing forms new As–As bonds of 2.53 Å.", "The values leave out spin–orbit coupling, which takes the crystal's gap from 0.99 to 0.88 eV, and can move both band edges.", "The remaining notes are on the crystal's structure and ground state.", "At its size, the gap in r²SCAN is typically 20 to 40% too narrow, by our tests, and can be under half the real one."]}, "run_times": {"this_property": ["The learned potential PET-OMat, first guess at the structure, which DFT may not use (8 atoms): 7 s on 4 vCPUs (Intel Xeon).", "The learned potential PET-OMat, screening and relaxations of candidate slabs, 4 runs (at most 128 atoms): from 51 s (1 face) to 4.2 min (13 faces) on 16 vCPUs, summing to 7.2 min.", "r²SCAN relaxation in a fixed cell, 12 runs (cell with vacuum): from 18 s (24 atoms, 9 k-points, 5 steps) to 3.9 min (64 atoms, 24 k-points, 5 steps) on 16 vCPUs (AMD EPYC), summing to 15 min.", "r²SCAN single point, 25 runs: from 7 s (16 atoms, 90 k-points) to 4.0 min (48 atoms, 48 k-points, cell with vacuum) on 16 vCPUs, summing to 27 min.", "r²SCAN single point, 9 runs: from 8 s (8 atoms, 60 k-points) to 2.1 min (8 atoms, 1,040 k-points) on 4 vCPUs (AMD EPYC), summing to 5.8 min.", "r²SCAN single point with band energies, 3 runs (cell with vacuum): from 63 s (40 atoms, 25 k-points, bands at 20 k-points) to 2.5 min (64 atoms, 15 k-points, bands at 18 k-points) on 16 vCPUs (AMD EPYC), summing to 5.9 min.", "r²SCAN single point with band energies (8 atoms, 75 k-points, bands at 1 k-point): 5 s on 4 vCPUs (AMD EPYC).", "HSE06 single point with band energies, 2 runs (8 atoms, 75 k-points, bands at 1 k-point): 15 to 20 s each on 16 vCPUs (AMD EPYC).", "HSE06 single point, 4 runs (cell with vacuum): from 6.3 min (24 atoms, 9 k-points) to 38 min (48 atoms, 6 k-points) on 16 vCPUs (AMD EPYC), summing to 84 min.", "HSE06 single point, unfinished (48 atoms, 6 k-points, cell with vacuum): 5.0 h on 16 vCPUs (AMD EPYC).", "Together these used 118 vCPU-hours.", "These runs were for 7 cuts of its faces together."]}}